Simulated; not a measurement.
{"formula": "CuGeSiP3", "space_group": "Cm", "property": "Seebeck coefficient against doping and temperature", "of": {"carriers": "holes"}, "method": {"name": "Boltzmann equation at a constant relaxation time, on r²SCAN's bands with spin–orbit coupling", "program": "The DFT code and BoltzTraP2 26.3.1", "known_error": "In our tests on six undoped semimetals at 300 K, it had the wrong sign in four, and missed the measured coefficients by 9 to 177 μV/K. In later tests with the DFT code on ScAs and WSi₂, whose bands overlap by over 1 eV, it had the right signs, and missed their small coefficients by up to 7 μV/K. In our tests on 18 doped crystals with gaps under 1 eV in r²SCAN, it missed 76 measured coefficients by 24 μV/K in the median, and nine in ten by under 100."}, "notes": ["BoltzTraP2 interpolated the bands from 584 k-points that symmetry leaves distinct, and misses further points near the edges by about 1 meV.", "Each mass is that of one parabolic band with as many holes and the same conductivity or Seebeck coefficient. Those are of the holes alone, and count the undoped crystal's own among them.", "While one sign of carrier conducts, the coefficient depends on how the relaxation time changes with energy, and not on its length. The second set of values has scattering in proportion to the density of states, which in doped crystals missed measurements by more, nearly always falling short, and sometimes had the wrong sign. Among undoped semimetals it had the measured sign in CoSi, NbP, NbAs, TaAs and ScAs, but on r²SCAN's bands not in Fe₂VAl.", "Doping only moves the Fermi level in the static crystal's bands, which is crude at 10²¹ per cm³. Phonon drag and polarons are left out, and whether the crystal can be so doped or so heated isn't calculated."], "caution": "Some of these results are doubtful; see the notes after them.", "structure": {"cell": {"a": 12.36, "b": 3.73, "c": 5.319, "beta": 115.37}, "sites": [["Cu", "2a", 0, 0, 0], ["Ge", "2a", 0.3354, 0, 0.3246], ["Si", "2a", 0.6616, 0, 0.6485], ["P", "2a", 0.1611, 0, 0.9029], ["P", "2a", 0.5031, 0, 0.2412], ["P", "2a", 0.8335, 0, 0.5943]], "relaxed_in": "r²SCAN", "starting_structure": "a calculated one from the Open Quantum Materials Database"}, "values": {"net_doping_per_cm3": [1e+18, 1e+19, 1e+20, 1e+21], "seebeck_coefficient_microvolt_per_K": {"300 K": [-12, 0, 76, 18], "600 K": [-26, -19, 42, 37], "900 K": [-40, -35, 7, 54]}, "seebeck_coefficient_with_scattering_by_density_of_states_microvolt_per_K": {"300 K": [-18, -9, 59, 6], "600 K": [1, 5, 43, 15], "900 K": [12, 14, 35, 24]}, "seebeck_coefficient_by_axis_microvolt_per_K": {"best conducting": {"300 K": [-3, 10, 80, 18], "600 K": [-17, -10, 50, 38], "900 K": [-26, -22, 19, 56]}, "second": {"300 K": [-81, -56, 106, 16], "600 K": [-49, -30, 87, 34], "900 K": [-35, -27, 37, 49]}, "third": {"300 K": [47, 28, -103, 17], "600 K": [-58, -71, -141, 35], "900 K": [-140, -143, -162, 42]}}, "conductivity_over_relaxation_time_1e18_per_ohm_m_s": {"300 K": [6.1, 6.1, 8.3, 50], "600 K": [12, 12, 13, 49], "900 K": [18, 18, 18, 48]}, "conductivity_over_relaxation_time_by_axis_1e18_per_ohm_m_s": {"best conducting": {"300 K": [13, 13, 19, 120], "600 K": [26, 26, 28, 110], "900 K": [40, 40, 41, 110]}, "second": {"300 K": [3.2, 3.1, 4.6, 31], "600 K": [5.7, 5.6, 6.6, 30], "900 K": [9.2, 9.2, 9.6, 29]}, "third": {"300 K": [1.8, 1.9, 1.2, 3.4], "600 K": [3.7, 3.7, 2.8, 3.3], "900 K": [5.8, 5.7, 4.6, 3.3]}}, "undoped_seebeck_coefficient_microvolt_per_K": {"300 K": -13, "600 K": -27, "900 K": -40}, "undoped_seebeck_coefficient_with_scattering_by_density_of_states_microvolt_per_K": {"300 K": -19, "600 K": 0, "900 K": 11}, "undoped_seebeck_coefficient_by_axis_microvolt_per_K": {"best conducting": {"300 K": -5, "600 K": -17, "900 K": -27}, "second": {"300 K": -83, "600 K": -51, "900 K": -36}, "third": {"300 K": 48, "600 K": -57, "900 K": -140}}, "undoped_conductivity_over_relaxation_time_1e18_per_ohm_m_s": {"300 K": 6.1, "600 K": 12, "900 K": 18}, "undoped_conductivity_over_relaxation_time_by_axis_1e18_per_ohm_m_s": {"best conducting": {"300 K": 13, "600 K": 26, "900 K": 40}, "second": {"300 K": 3.2, "600 K": 5.7, "900 K": 9.2}, "third": {"300 K": 1.8, "600 K": 3.7, "900 K": 5.8}}, "undoped_carriers_of_each_sign_per_cm3": {"300 K": 3.9e+19, "600 K": 8.1e+19, "900 K": 1.4e+20}, "fermi_level_below_the_valence_band_top_eV": {"300 K": [0.01, 0.02, 0.06, 0.38], "600 K": [0.01, 0.02, 0.06, 0.37], "900 K": [0.02, 0.02, 0.06, 0.36]}, "conductivity_mass_in_electron_masses": {"300 K": [0.44, 0.44, 0.43, 0.56], "600 K": [0.44, 0.44, 0.44, 0.57], "900 K": [0.46, 0.47, 0.47, 0.59]}, "seebeck_mass_in_electron_masses": {"300 K": [1.1, 1.1, 1.1, 0.6], "600 K": [0.94, 0.94, 0.9, 0.62], "900 K": [0.83, 0.83, 0.81, 0.64]}, "highest_power_factor_over_relaxation_time_1e10_W_per_m_K2_s": {"300 K": 6.9, "600 K": 13, "900 K": 17}, "doping_at_that_power_factor_per_cm3": {"300 K": 2e+20, "600 K": 4e+20, "900 K": 6e+20}, "seebeck_coefficient_at_that_power_factor_microvolt_per_K": {"300 K": 73, "600 K": 74, "900 K": 69}, "overlap_of_these_bands_eV": 0.07}, "ground_state": {"method": "r²SCAN", "program": "dft", "energy_above_hull_meV_per_atom": 7, "magnetic_order": "none"}, "notes_on_the_results": {"notes": ["The undoped crystal's own electrons and holes change the coefficient by 10 μV/K or more up to 10²⁰ per cm³ at 300 K, up to 10²⁰ at 600 K and up to 10²⁰ at 900 K, and the second set's often at heavier doping and lower temperature too. Those values, of which some even have their sign reversed, hang on the overlap, and on giving electrons and holes the same relaxation time. r²SCAN can close a real gap. HSE06 gives these bands a gap of 0.37 eV.", "The bands have an overlap of 0.07 eV, against an overlap of 0.07 eV without spin–orbit coupling. A narrow gap or an overlap can change much with the method, and these results with it.", "Within 0.3 eV of their top, the valence bands have maxima at the zone-boundary point k = (1, 0, 0) (one valley). Here k is in the reciprocal axes of the conventional cell. Valleys with a barrier of under 15 meV between them count as one.", "If the real crystal has a gap, even HSE06 may leave it too narrow or closed, since the structure was relaxed without one, which can move the bonds that set it.", "The undoped values hang on the overlap, and the coefficient above all on the assumption that electrons and holes have the same relaxation time. At 900 K the two sets disagree even in its sign, so the bands alone don't settle it.", "The values without an axis are for grains of all orientations side by side. In so low a symmetry the axes are the conductivity's principal ones, which are found anew at each doping and temperature. It can conduct under 5% as well along the third as it does at best, so the coefficient there is of little use, and a few carriers of the other sign can set it.", "The highest power factor is sought among the dopings of 10¹⁷ to 10²¹ per cm³ that give the coefficient the carriers' own sign, and leave the Fermi level within 0.5 eV of the overlap. At 300, 600 and 900 K its coefficient is under 100 μV/K in size, so the carriers' own conduction of heat would leave a poor thermoelectric.", "The remaining notes are on the crystal's structure and ground state.", "The ground state's bands, in r²SCAN, touch or overlap only slightly, and that functional can close a real gap."]}, "run_times": {"this_property": ["r²SCAN+SOC single point with band energies, 3 runs (6 atoms, 480 k-points): from 22 s (bands at 94 k-points) to 44 s (bands at 256 k-points) on 16 vCPUs (AMD EPYC), summing to 97 s.", "BoltzTraP2, band interpolation and Boltzmann transport (6 atoms, 12 bands, 584 irreducible k-points): 9 s on 4 vCPUs (Intel Xeon).", "BoltzTraP2, band interpolation and search for valleys (6 atoms, 12 bands, 584 irreducible k-points): 5 s on 4 vCPUs (Intel Xeon).", "Together these used 27 vCPU-minutes."]}}